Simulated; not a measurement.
{"formula": "CoSeO3·2H2O", "space_group": "P2_1/c", "property": "effective masses", "method": {"name": "r²SCAN+U without spin–orbit coupling or phonons, as the bare bands' conductivity masses, averaged over each edge's carriers at 300 K", "program": "The DFT code and BoltzTraP2 26.3.1"}, "notes": ["A carrier's mass is the harmonic mean over directions.", "The distance to the next band is the least at one k-point, among the states within 0.1 eV of the edge.", "The moments are held in their order, which a real crystal may have lost at 300 K. Another order, even of nearly the same energy, can halve or double a heavy mass.", "Values are capped at 50 mₑ. A heavier mass is only rough, and the interpolation's noise can make it far too light.", "These masses can depend strongly on the U, and with the same U two codes differed by a quarter in one of our tests. Real carriers in such a crystal may hop as small polarons, which are left out.", "The remaining notes are on the crystal's structure and ground state.", "In our tests on oxides, the gap in r²SCAN with a U missed measured ones by 0.5 eV on average, and was about as often too wide as too narrow.", "r²SCAN+U can choose the wrong magnetic order, or give one to a crystal that really has none."], "caution": "Some of these results are doubtful; see the notes after them.", "values": {"electron_mass_mₑ": "over 50", "electron_masses_by_direction_mₑ": {"along c": "over 50", "along b": "over 50", "normal to the bc plane": "over 50"}, "electron_density_of_states_mass_mₑ": 31, "effective_density_of_conduction_states_at_300_K_per_cm3": 4.2e+21, "distance_to_the_next_conduction_band_of_its_spin_eV": 0.0, "hole_mass_mₑ": 18, "hole_masses_by_direction_mₑ": {"along b": 13, "at 17° from a": 15, "at 17° from the normal to the ab plane": 42}, "hole_density_of_states_mass_mₑ": 9.2, "effective_density_of_valence_states_at_300_K_per_cm3": 7e+20, "distance_to_the_next_valence_band_of_its_spin_eV": 0.0}, "structure": {"cell": {"a": 6.511, "b": 8.72, "c": 9.29, "beta": 125.73}, "sites": [["Co", "4e", 0.1729, 0.1357, 0.0219], ["H", "4e", 0.0917, 0.1285, 0.6476], ["H", "4e", 0.3081, 0.0692, 0.629], ["H", "4e", 0.3057, 0.5173, 0.8009], ["H", "4e", 0.4344, 0.1462, 0.3775], ["Se", "4e", 0.2296, 0.656, 0.3372], ["O", "4e", 0.0841, 0.6694, 0.7649], ["O", "4e", 0.1412, 0.5963, 0.4706], ["O", "4e", 0.1662, 0.1396, 0.582], ["O", "4e", 0.4098, 0.0618, 0.2967], ["O", "4e", 0.4654, 0.2046, 0.0041]], "relaxed_in": "r²SCAN+U (U = 2.3 eV on Co)", "starting_structure": "a measured one from the Crystallography Open Database"}, "ground_state": {"method": "r²SCAN+U", "program": "dft", "energy_above_hull_meV_per_atom": 0, "magnetic_order": "antiferromagnetic"}, "notes_on_the_results": {"notes": ["Electrons: 140 mₑ along c, 310 along b and 2100 normal to the bc plane, with a harmonic mean of 280. Their density-of-states mass, with all bands and valleys, is 30.6 mₑ. At the edge's own wavevector, the next band of its spin lies 0.02 eV higher. Among the states within 0.1 eV of the edge, that vertical distance falls to zero.", "The magnetic cell is twice as large as the crystal's primitive cell. That folds the bands, so the next band can be the same one, brought from another wavevector.", "A check of the slopes at some points suggests that the interpolation makes the electrons about 11% too heavy."], "on_the_method": {"known_error": "We have no test on magnets or on bands as narrow as its electrons' and holes', whose masses depend strongly on the functional and the U, and whose real carriers often hop as small polarons."}}, "run_times": {"this_property": ["r²SCAN+U single point with band energies, 6 runs (88 atoms, 48 k-points, spin-polarised): from 66 s (bands at 22 k-points) to 5.8 min (bands at 160 k-points) on 16 vCPUs (AMD EPYC), summing to 25 min.", "BoltzTraP2, band interpolation and Boltzmann transport (88 atoms, 32 bands, 113 irreducible k-points): 4 s on 4 vCPUs (AMD EPYC).", "Together these used 6.6 vCPU-hours."]}}